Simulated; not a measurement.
{"formula": "Ba4CaTi5O15", "space_group": "P4/mmm", "property": "elastic stiffness", "method": {"name": "r²SCAN, from the stresses under small strains with the atoms relaxed, at 0 K", "program": "dft", "known_error": "In our tests of r²SCAN on semiconductors and insulators without moments, the bulk modulus was typically 6% from the measured one (167 crystals), and the shear modulus 4%, mostly too high (57)."}, "notes": ["The remaining notes are on the crystal's structure and ground state.", "The gap in r²SCAN is typically 20 to 30% too narrow, by our tests."], "caution": "Some of these results are doubtful; see the notes after them.", "values": {"bulk_modulus_GPa": null, "shear_modulus_GPa": null, "young_modulus_GPa": null, "poisson_ratio": null, "elastically_stable": null, "elastic_constants_GPa": null, "density_g_per_cm3": 5.69}, "structure": {"cell": {"a": 3.967, "c": 19.827}, "sites": [["Ba", "2g", 0, 0, 0.196], ["Ba", "2g", 0, 0, 0.3988], ["Ca", "1a", 0, 0, 0], ["Ti", "1d", 0.5, 0.5, 0.5], ["Ti", "2h", 0.5, 0.5, 0.095], ["Ti", "2h", 0.5, 0.5, 0.2975], ["O", "1c", 0.5, 0.5, 0], ["O", "2e", 0, 0.5, 0.5], ["O", "2h", 0.5, 0.5, 0.1966], ["O", "2h", 0.5, 0.5, 0.3988], ["O", "4i", 0, 0.5, 0.0925], ["O", "4i", 0, 0.5, 0.2974]], "relaxed_in": "r²SCAN", "starting_structure": "a calculated one from the Materials Project"}, "ground_state": {"method": "r²SCAN", "program": "dft", "energy_above_hull_meV_per_atom": 22, "magnetic_order": "none"}, "notes_on_the_results": {"notes": ["Two cells with opposite strains lie on average 0.99 meV per atom lower than they would if their stress were linear in the strain, so the stresses give no reliable elastic constants. That happens where the structure is a shallow saddle at 0 K, so that a small strain of either sign tips its atoms off their places.", "A linear fit to the stresses all the same gives, in GPa, C₁₁ = 315, C₁₂ = 109, C₁₃ = 111, C₃₃ = 323, C₄₄ = 101, C₆₆ = 130 (atoms relaxed under strains of about 1%, x along a and y in the plane of a and b). Hill's mean of those gives a bulk modulus of 179 GPa and a shear modulus of 107 GPa. These numbers may be far off, and don't count as results."]}, "run_times": {"this_property": ["r²SCAN relaxation in a fixed cell for the elastic constants (25 atoms, 50 k-points, 11 steps): 95 s on 16 vCPUs (Intel Xeon).", "r²SCAN relaxation in a fixed cell for the elastic constants, 4 runs (25 atoms, 50 k-points): from 10 s (1 step) to 1.9 min (11 steps) on 4 vCPUs, summing to 3.5 min.", "Together these used 40 vCPU-minutes."]}}